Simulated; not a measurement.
{"formula": "C14H21NO3", "space_group": "P2_1", "property": "relaxed structure and formation energy", "method": {"name": "r²SCAN+rVV10", "program": "dft", "known_error": "On molecular and organic crystals with hydrogen in our tests, none with a Hubbard U, it put 14 formation energies 0.1 eV per atom below their measured enthalpies, and made volumes 5% too small, on average. Its competing phases and elements may have used any of our builds. Put on one zero, their energies agreed within 0.13 meV per atom in nine of ten, but about one magnetic run in fifty ended in another state."}, "notes": ["The hull is built from a list of measured and predicted phases of these elements, in the same method. Most of those were relaxed by a learned potential and then loosely by DFT, which in a few left the potential's cell as it was.", "The formation energy leaves out zero-point energy, which matters with so much hydrogen, and in our tests those of compounds rich in N–H bonds lay 0.06 to 0.19 eV per atom below their measured enthalpies.", "The cohesive energy is relative to free atoms, and not to free molecules.", "An organic compound can lie far above the hull and still keep, since its bonds change only over high barriers.", "The groups are judged by their atoms' distances, and leave out bonds to metals.", "A label such as C1 counts that element's sites, in the structure's order.", "The formation energy is relative to graphite, H₂ molecules, O₂ molecules and N₂ molecules.", "Our list of phases has no other structure of this formula, so none was compared.", "In a crystal of molecules, the gap in r²SCAN+rVV10 was typically 35 to 45% narrower than by G₀W₀ in our tests."], "values": {"formation_energy_eV_per_atom": -0.275, "energy_above_hull_meV_per_atom": 109, "cohesive_energy_eV_per_atom": 4.64, "band_gap_eV": 3.79, "gap_is_direct": true, "least_direct_gap_eV": 3.79, "density_g_per_cm3": 1.34, "volume_Å3_per_atom": 7.96, "magnetic_order": "none", "covalent_groups_of_non_metals_per_formula_unit": {"C6H14N": 1, "C8H7O3": 1}, "dimensions_of_bonding": 0, "is_polar": true, "nearest_neighbours_Å": {"H–N": 1.04, "C–H": 1.08, "C–O": 1.25, "C–C": 1.38}, "neighbours": {"C1, C2, C3, C4 and C6": "2 H at 1.09 to 1.10 Å (106 to 108° apart) and 2 C at 1.52 to 1.53 Å (C–C–C 110 to 112°)", "C5": "3 H at 1.09 Å and 1 O at 1.42 Å", "C7, C10, C11 and C13": "1 H at 1.08 Å and 2 C at 1.38 to 1.40 Å (C–C–C 119 to 121°)", "C8": "1 O at 1.35 Å and 2 C at 1.40 Å", "C9": "1 H at 1.10 Å, 1 N at 1.49 Å and 2 C at 1.52 Å", "C12": "3 C (1 at 1.39, 1 at 1.40 and 1 at 1.50 Å)", "C14": "2 O at 1.25 and 1.27 Å (124° apart) and 1 C at 1.50 Å", "H1, H2, H3, H4, H5, H6, H7, H8, H9, H10, H11, H12, H13, H14, H15, H16, H17 and H18": "1 C at 1.08 to 1.10 Å", "H19 and H21": "1 N at 1.05 Å, facing 1 O at 1.68 to 1.71 Å (N–H···O 167 to 169°)", "H20": "1 N at 1.04 Å, facing 1 O at 1.78 Å (N–H···O 165°)", "O1": "2 C at 1.35 and 1.42 Å (117° apart)", "O2 and O3": "1 C at 1.25 to 1.27 Å", "N": "3 H (1 at 1.04 and 2 at 1.05 Å) and 1 C at 1.49 Å"}, "lowest_mixture_of_other_formulas": [{"formula": "CH4", "space_group": "I-43m", "share_of_atoms": 0.385, "formation_energy_eV_per_atom": -0.258, "structure_is_from": "the Materials Project"}, {"formula": "C", "share_of_atoms": 0.282}, {"formula": "NH3·H2O", "space_group": "Pbca", "share_of_atoms": 0.179, "formation_energy_eV_per_atom": -0.675}, {"formula": "H2O", "space_group": "R-3", "share_of_atoms": 0.154, "formation_energy_eV_per_atom": -1.067, "structure_is_from": "the Materials Project"}], "energy_above_that_mixture_meV_per_atom": 109}, "structure": {"cell": {"a": 8.664, "b": 6.531, "c": 11.333, "beta": 104.48}, "sites": [["C", "2a", 0.0066, 0, 0.3341], ["C", "2a", 0.0295, 0.6175, 0.3259], ["C", "2a", 0.06, 0.2964, 0.6354], ["C", "2a", 0.1853, 0.0153, 0.3926], ["C", "2a", 0.1789, 0.3021, 0.101], ["C", "2a", 0.2087, 0.6316, 0.3822], ["C", "2a", 0.2252, 0.8003, 0.9725], ["C", "2a", 0.2492, 0.5919, 0.9993], ["C", "2a", 0.272, 0.837, 0.3512], ["C", "2a", 0.2852, 0.8873, 0.8824], ["C", "2a", 0.3372, 0.4736, 0.9371], ["C", "2a", 0.3696, 0.7701, 0.8164], ["C", "2a", 0.3953, 0.5636, 0.8458], ["C", "2a", 0.4299, 0.8686, 0.7174], ["H", "2a", -0.0156, 0.0137, 0.2347], ["H", "2a", 0.0168, 0.9717, 0.65], ["H", "2a", 0.0086, 0.6182, 0.2264], ["H", "2a", 0.0568, 0.6276, 0.6367], ["H", "2a", 0.0478, 0.2892, 0.5368], ["H", "2a", 0.1096, 0.2748, 0.1673], ["H", "2a", 0.1202, 0.2284, 0.0146], ["H", "2a", 0.1872, 0.2842, 0.6791], ["H", "2a", 0.1561, 0.8887, 0.0221], ["H", "2a", 0.2073, 0.0099, 0.4923], ["H", "2a", 0.2332, 0.6183, 0.4818], ["H", "2a", 0.2344, 0.1601, 0.3699], ["H", "2a", 0.2726, 0.5078, 0.3498], ["H", "2a", 0.2572, 0.8451, 0.2523], ["H", "2a", 0.2663, 0.0478, 0.8596], ["H", "2a", 0.2991, 0.2406, 0.1348], ["H", "2a", 0.3627, 0.3142, 0.9594], ["H", "2a", 0.4625, 0.4693, 0.7977], ["H", "2a", 0.4697, 0.8347, 0.5022], ["H", "2a", 0.489, 0.991, 0.3856], ["H", "2a", 0.5047, 0.7316, 0.3728], ["O", "2a", 0.1808, 0.5185, 0.0859], ["O", "2a", 0.4199, 0.0598, 0.7074], ["O", "2a", 0.4876, 0.753, 0.6486], ["N", "2a", 0.447, 0.8507, 0.4073]], "relaxed_in": "r²SCAN+rVV10", "before_relaxation": {"source": "a measured one from the Crystallography Open Database", "space_group": "P2_1", "cell": {"a": 8.908, "b": 6.602, "c": 11.778, "beta": 102.85}, "sites": [["C", "2a", 0.0159, 0, 0.3302], ["C", "2a", 0.0354, 0.623, 0.328], ["C", "2a", 0.0512, 0.303, 0.6383], ["C", "2a", 0.1882, 0.0143, 0.3858], ["C", "2a", 0.189, 0.3253, 0.0959], ["C", "2a", 0.2075, 0.6353, 0.3828], ["C", "2a", 0.2302, 0.8087, 0.9597], ["C", "2a", 0.2544, 0.6057, 0.9883], ["C", "2a", 0.2734, 0.8337, 0.3511], ["C", "2a", 0.2879, 0.8908, 0.8707], ["C", "2a", 0.3391, 0.4872, 0.929], ["C", "2a", 0.3689, 0.7729, 0.8068], ["C", "2a", 0.394, 0.5711, 0.8381], ["C", "2a", 0.425, 0.8644, 0.7065], ["H", "2a", 0.0006, 0.0094, 0.2462], ["H", "2a", 0.0061, 0.9992, 0.6468], ["H", "2a", 0.0204, 0.6181, 0.2439], ["H", "2a", 0.0376, 0.6126, 0.6435], ["H", "2a", 0.0458, 0.2999, 0.5552], ["H", "2a", 0.1322, 0.296, 0.1543], ["H", "2a", 0.1425, 0.2564, 0.025], ["H", "2a", 0.1587, 0.2945, 0.6782], ["H", "2a", 0.175, 0.8894, 0.0007], ["H", "2a", 0.203, 0.0185, 0.4699], ["H", "2a", 0.2237, 0.6249, 0.4668], ["H", "2a", 0.2296, 0.1383, 0.3609], ["H", "2a", 0.2604, 0.5232, 0.3555], ["H", "2a", 0.2618, 0.837, 0.2664], ["H", "2a", 0.2723, 0.0276, 0.853], ["H", "2a", 0.2934, 0.2801, 0.1222], ["H", "2a", 0.3592, 0.3523, 0.9498], ["H", "2a", 0.449, 0.4901, 0.7971], ["H", "2a", 0.4543, 0.8362, 0.4833], ["H", "2a", 0.4779, 0.9647, 0.3886], ["H", "2a", 0.4907, 0.7461, 0.3801], ["O", "2a", 0.1875, 0.5368, 0.0754], ["O", "2a", 0.4131, 0.0512, 0.6929], ["O", "2a", 0.4789, 0.7476, 0.641], ["N", "2a", 0.441, 0.8465, 0.4063]]}}, "measured": ["Measured at an unlisted temperature: a = 8.908 Å, b = 6.602 Å, c = 11.778 Å and β = 102.85° (Wei, Acta Crystallographica E, 2011; COD 2230997). The relaxed volume is 8.1% smaller. In the measured cell, the relaxed fractional coordinates put every atom but H within 0.19 Å of its measured place, and every H within 0.34 Å. A measured place of H is often rough, above all where it was found with X-rays, which hardly see H and put it too near the atom that it is bonded to."], "notes_on_the_results": {"notes": ["DFT reaches this structure both by itself and after a learned potential has taken the relaxation's first steps. No distortion of lower symmetry was looked for, except any that an order of spins or orbitals brings, so the crystal may be unstable against one.", "Its volume ends 8% smaller than in the measured structure from which it began. The calculation leaves out thermal and zero-point expansion.", "The strongest bonds, judged by their lengths, form separate C₆H₁₄N and C₈H₇O₃ groups, and the shortest contact between those is H–O at 1.68 Å. Between atoms other than H it is O–N at 2.72 Å.", "No moments survive from a start with parallel spins.", "The band gap is direct, at Γ. The conduction bands are as low at the zone-boundary point k = (0, 0, 0.5), to within 0.01 eV. Here k is in the reciprocal axes of the conventional cell."]}, "run_times": {"relaxation_and_ground_state": ["The learned potential PET-MAD, first guess at the structure, which DFT may not use (78 atoms): 62 s on 4 vCPUs (Intel Xeon).", "r²SCAN+rVV10 single point, 2 runs (78 atoms, 18 k-points, spin-polarised): 25 to 34 s each on 16 vCPUs (Intel Xeon).", "r²SCAN+rVV10 relaxation, 4 runs (78 atoms): from 23 s (12 k-points, 10 steps) to 1.8 min (18 k-points, 12 steps) on 16 vCPUs (Intel Xeon), summing to 3.7 min.", "r²SCAN+rVV10 single point with band energies, 2 runs (78 atoms, 18 k-points): 24 s (bands at 20 k-points) and 59 s (bands at 56 k-points) on 16 vCPUs (Intel Xeon).", "Together these used 1.7 vCPU-hours."]}}